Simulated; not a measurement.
{"formula": "SbPO4", "space_group": "P2_1/m", "property": "point defect", "of": {"defect": "Sn on Sb's site"}, "method": {"name": "HSE06 supercell at one k-point, with the atoms held where r²SCAN+rVV10 left them after a search in PBEsol, and corrected for its size", "program": "VASP 6.6.1, with our DFT code for the band gap and the permittivities, and pydefect 0.10.1 for the correction", "known_error": "Twenty donors' levels were 0.13 eV from measured ones on average, but the eight deeper than 0.1 eV were 0.3 off and the worst 1.2."}, "notes": ["Charges from +1 to −1 were calculated, in a supercell of 48 atoms whose images lie 9.5 Å apart. There, at one mean-value k-point, away from Γ, VASP relaxed nine defect structures with PBEsol, and then, with r²SCAN+rVV10, the best at each charge that the defect held. A relaxation stops, often at its first step in the second functional, once it is predicted to gain under 4 meV more in the first or 8 meV in the second, and that gain is counted. One that runs out of steps may have up to 50 meV left. The size correction (after Kumagai and Oba) uses a static permittivity of 6 to 33 by axis.", "Only the nearest neighbours are listed, so longer bonds may be left out.", "The remaining notes are on the crystal's structure and ground state.", "The gap in r²SCAN+rVV10 is typically 20 to 30% too narrow, by our tests."], "caution": "Some of these results are doubtful; see the notes after them.", "structure": {"cell": {"a": 4.728, "b": 6.761, "c": 5.069, "beta": 94.91}, "sites": [["Sb", "2e", 0.2044, 0.25, 0.1733], ["P", "2e", 0.7227, 0.25, 0.6083], ["O", "2e", 0.3948, 0.25, 0.5523], ["O", "2e", 0.8277, 0.25, 0.3251], ["O", "4f", 0.1758, 0.5698, 0.2301]], "relaxed_in": "r²SCAN+rVV10", "starting_structure": "a calculated one from the Materials Project"}, "values": {"host_band_gap_eV": 5.46, "stable_charges": [1, 0, -1], "transition_levels": [{"charges": "+1/0", "above_valence_band_eV": 1.75, "below_conduction_band_eV": 3.71}, {"charges": "0/-1", "above_valence_band_eV": 1.99, "below_conduction_band_eV": 3.47}]}, "ground_state": {"method": "r²SCAN+rVV10", "program": "our DFT code", "energy_above_hull_meV_per_atom": 0, "magnetic_order": "none"}, "notes_on_the_results": {"notes": ["VASP then ran HSE06 on three of the defect's structures and on the perfect cell, with the atoms held. Those are the states that were stable in r²SCAN or might become so, and the hybrid hasn't tested any other charge. The valence-band top is the perfect cell's highest level, moved by r²SCAN's step from its k-point to the true top, and the gap of 5.5 eV is HSE06's by our DFT code. These values leave out spin–orbit coupling, which narrows the ground state's gap by 0.03 eV.", "As the Fermi level rises through the gap, the defect's charge goes from +1 to 0, then −1. (+1/0) lies 1.75 eV above the valence-band top and 3.71 eV below the conduction-band bottom. (0/−1) lies 1.99 eV above the valence-band top and 3.47 eV below the conduction-band bottom.", "Counting from the valence-band top, the study from r²SCAN+rVV10's energies, in the same gap, has (+1/0) at 1.60 eV; (0/−1) at 1.97 eV.", "At a charge of −1, it has 4 O at 2.17 to 2.29 Å, where Sb had 4 O at 2.00 to 2.19 Å. At a charge of 0, with one unpaired electron and 60% of the atoms' spin on one Sn, it has 4 O at 2.01 to 2.17 Å, where Sb had 4 O at 2.00 to 2.19 Å. At a charge of +1, it has 5 O at 1.96 to 2.08 Å, where Sb had 4 O at 2.00 to 2.19 Å, and lies 0.4 Å off the site, and one O atom has moved 0.8 Å towards the defect's site.", "HSE06 often makes so wide a gap too narrow, by a few tenths of an eV or, in the widest, by over 2 eV, so levels may lie further from one edge or both than is given, and one just inside the true gap may be missed."]}, "run_times": {"this_property": ["Our DFT code, r²SCAN single point, 2 runs (12 atoms): 7 s (60 k-points) and 16 s (240 k-points) on 4 vCPUs (AMD EPYC).", "Our DFT code, r²SCAN single point with band energies (12 atoms, 60 k-points, bands at 128 k-points): 8 s on 16 vCPUs (AMD EPYC).", "Our DFT code, r²SCAN single point with band energies, 2 runs (12 atoms): 8 s (108 k-points, bands at 4 k-points) and 10 s (60 k-points, bands at 29 k-points) on 4 vCPUs (AMD EPYC).", "Our DFT code, HSE06 single point with band energies (12 atoms, 45 k-points, bands at 6 k-points): 54 s on 16 vCPUs (AMD EPYC).", "Our DFT code, r²SCAN DFPT Γ-point phonons, permittivity and Born charges with their ground state (12 atoms, 60 k-points, further k-points of its own for the field's response): 22 s on 16 vCPUs (AMD EPYC).", "pydefect, finite-size charge corrections, 10 runs: 2 to 3 s each on 4 vCPUs, summing to 21 s.", "Its runs, timed or not, include those on the perfect crystal, and the semilocal search for the defect's structures."]}}